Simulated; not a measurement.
{"formula": "VSbF2", "space_group": "C2/m", "property": "electric field gradients and quadrupole couplings", "method": {"name": "r²SCAN+U+rVV10 (U = 1 eV on V)", "program": "dft", "known_error": "In our tests on 74 crystals, none a known magnet or with a U, 83 quadrupole couplings lay typically 10% from the measured ones, but small ones can be far off, and in four salts with nearly degenerate d orbitals Fe's Mössbauer splittings were mostly 1.6 to 3 times too large."}, "notes": ["The gradients are for atoms at rest. Vzz is the tensor's principal value of largest size. A coupling is the size of eQVzz/h, for the isotope's tabulated quadrupole moment Q (Stone, IAEA, INDC(NDS)-0833, 2021).", "Spin–orbit coupling is left out, which can move the gradients at and beside Sb. In our tests it moved some heavy elements' by next to nothing, and Bi's in Bi₂Se₃ by over half.", "The gradients are those of the magnetic state, whose order, uneven filling of the orbitals or slight distortion can give a site a gradient or an asymmetry that the structure's symmetry forbids. Where it makes a site's atoms differ, the largest is given. An NQR line leaves out the hyperfine field of that order, which would split it.", "The remaining notes are on the crystal's structure and ground state.", "r²SCAN+U+rVV10 can choose the wrong magnetic order, or give one to a crystal that really has none.", "With a U, an order of the d orbitals can distort a crystal far more than it really does."], "caution": "Some of these results are doubtful; see the notes after them.", "values": {"sites": {"V": {"Vzz_1e21_V_per_m2": 1.51, "asymmetry": 0.04, "isotope": "51V", "quadrupole_coupling_size_MHz": 1.9, "highest_NQR_line_MHz": 0.407}, "Sb": {"Vzz_1e21_V_per_m2": -17.6, "asymmetry": 0.13, "Vzz_axis": "along c", "isotope": "121Sb", "quadrupole_coupling_size_MHz": 231, "highest_NQR_line_MHz": 69.0}, "F": {"Vzz_1e21_V_per_m2": -3.88, "asymmetry": 0.17}}}, "structure": {"cell": {"a": 5.41, "b": 3.229, "c": 8.44, "beta": 91.14}, "sites": [["V", "2a", 0, 0, 0], ["Sb", "2c", 0, 0, 0.5], ["F", "4i", 0.3419, 0, 0.1158]], "relaxed_in": "r²SCAN+U+rVV10 (U = 1 eV on V)", "starting_structure": "a calculated one from the Alexandria database"}, "ground_state": {"method": "r²SCAN+U+rVV10", "program": "dft", "energy_above_hull_meV_per_atom": 294, "magnetic_order": "antiferromagnetic"}, "notes_on_the_results": {"notes": ["At Sb, a coarser mesh of k-points changes the gradient by 8%.", "By Löwdin's projections, Sb's p orbital along the axis of Vzz holds 1.20 electrons, and the two across it 0.94 each on average. These counts move charge from anions to cations, so they compare only between sites with like neighbours, and to about 0.03 electron. In our tests such counts followed large changes of a gradient, but not always those of about 10%.", "At V and F, a coarser mesh of k-points may change the gradient by up to a quarter, or by 0.04 × 10²¹ V/m² where it is small.", "The remaining notes are on the crystal's structure and ground state.", "The crystal's relaxation began in space group R-3m with 4 atoms in the primitive cell, and didn't keep that symmetry.", "The electrons with a U may settle in several states, and this is the lowest that a search found in this cell.", "The crystal comes out as a metal with its U, which suits insulators: a U favours moments, and an order of charges or orbitals that would open a gap can be missed."]}, "run_times": {"this_property": ["r²SCAN+U+rVV10 single point with electric field gradients, 2 runs (8 atoms, spin-polarised): 68 s (1,280 k-points) and 2.4 min (3,125 k-points) on 16 vCPUs (AMD EPYC).", "r²SCAN+U+rVV10 single point (8 atoms, 1,728 k-points, spin-polarised): 1.9 min on 16 vCPUs (AMD EPYC).", "Together these used 87 vCPU-minutes."]}}